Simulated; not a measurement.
{"formula": "K3Pb(HF2)F6", "space_group": "C2/c", "property": "relaxed structure and formation energy", "method": {"name": "r²SCAN", "program": "dft", "known_error": "On oxides and halides in our tests, it missed measured formation enthalpies by 0.07 eV per atom and volumes by 1% on average. Its competing phases and elements may have used any of our builds. Put on one zero, their energies agreed within 0.13 meV per atom in nine of ten, but about one magnetic run in fifty ended in another state."}, "notes": ["A learned potential took the relaxation's first steps, and DFT finished it. No distortion of lower symmetry was looked for, except any that an order of spins or orbitals brings, so the crystal may be unstable against one.", "The values with spin–orbit coupling rest on a further run, with no atom moved. All the others leave it out. In our tests on four compounds of Pb, formation energies lay 0.12 eV per atom below measured enthalpies on average without the coupling, and 0.03 below with it.", "The hull is built from a list of measured and predicted phases of these elements, in the same method. Most of those were relaxed by a learned potential and then loosely by DFT, which in a few left the potential's cell as it was.", "Without spin–orbit coupling, which lowers free atoms of Tl, Pb, Bi and Po, the cohesive energy is too high.", "A label such as K1 counts that element's sites, in the structure's order.", "The formation energy is relative to bcc K, fcc Pb, H₂ molecules and F₂ molecules.", "Our list of phases has no other structure of this formula, so none was compared.", "The gap of a halide in r²SCAN is typically 25 to 35% too narrow, by our tests."], "structure": {"cell": {"a": 9.006, "b": 13.909, "c": 6.941, "beta": 93.67}, "sites": [["K", "4e", 0, 0.1492, 0.25], ["K", "8f", 0.222, 0.3992, 0.2129], ["Pb", "4e", 0, 0.6787, 0.25], ["H", "4a", 0, 0, 0], ["F", "4e", 0, 0.5301, 0.25], ["F", "4e", 0, 0.8276, 0.25], ["F", "8f", 0.0384, 0.3178, 0.457], ["F", "8f", 0.1235, 0.0154, 0.4943], ["F", "8f", 0.2261, 0.3167, 0.828]], "relaxed_in": "r²SCAN", "before_relaxation": {"source": "a guess, made by putting other elements into another crystal's structure, and relaxing or resizing it with learned potentials", "space_group": "C2/c", "cell": {"a": 8.965, "b": 14.151, "c": 6.939, "beta": 93.88}, "sites": [["K", "4e", 0, 0.1554, 0.25], ["K", "8f", 0.2263, 0.4025, 0.2176], ["Pb", "4e", 0, 0.6739, 0.25], ["H", "4a", 0, 0, 0], ["F", "4e", 0, 0.528, 0.25], ["F", "4e", 0, 0.8209, 0.25], ["F", "8f", 0.0408, 0.3214, 0.4582], ["F", "8f", 0.1198, 0.0221, 0.4787], ["F", "8f", 0.2262, 0.3234, 0.8343]]}}, "values": {"formation_energy_eV_per_atom": -2.571, "energy_above_hull_meV_per_atom": 0, "cohesive_energy_eV_per_atom": 3.7, "band_gap_eV": 4.23, "gap_is_direct": true, "least_direct_gap_eV": 4.23, "density_g_per_cm3": 3.66, "volume_Å3_per_atom": 16.69, "magnetic_order": "none", "formation_energy_with_spin_orbit_eV_per_atom": -2.549, "band_gap_with_spin_orbit_eV": 4.25, "least_direct_gap_with_spin_orbit_eV": 4.25, "dimensions_of_bonding": 3, "is_polar": false, "nearest_neighbours_Å": {"H–F": 1.14, "Pb–F": 2.07, "K–F": 2.6}, "neighbours": {"K1": "8 F (6 at 2.60 to 2.76 and 2 at 3.14 Å) [2 more F at 3.49 Å]", "K2": "8 F at 2.62 to 3.05 Å", "Pb": "6 F (4 at 2.07 and 2 at 2.09 Å) [PbF₆ octahedron]", "H": "2 F at 1.14 Å (180° apart)", "F1 and F2": "1 Pb at 2.07 Å and 2 K at 2.69 to 2.73 Å", "F3 and F5": "1 Pb at 2.07 to 2.09 Å and 3 K at 2.60 to 3.05 Å", "F4": "1 H at 1.14 Å and 4 K (3 at 2.62 to 2.71 and 1 at 3.14 Å)"}, "shortest_distances_of_other_pairs_Å": {"K–Pb": 3.83}, "lowest_mixture_of_other_formulas": [{"formula": "K2PbF6", "space_group": "P-3m1", "share_of_atoms": 0.692, "formation_energy_eV_per_atom": -2.621, "structure_is_by_analogy": true}, {"formula": "KHF2", "space_group": "I4/mcm", "share_of_atoms": 0.308, "formation_energy_eV_per_atom": -2.428, "structure_is_from": "the Materials Project"}], "energy_above_that_mixture_meV_per_atom": -9}, "notes_on_the_results": {"notes": ["No moments survive from a start with parallel spins.", "The band gap is direct, at Γ."]}, "run_times": {"relaxation_and_ground_state": ["The learned potential PET-MAD, first guess at the structure, which DFT may not use (26 atoms): 19 s on 4 vCPUs (AMD EPYC).", "r²SCAN single point, 2 runs (26 atoms): 4 s (24 k-points, spin-polarised) and 13 s (90 k-points) on 16 vCPUs.", "r²SCAN single point (26 atoms, 16 k-points): 9 s on 4 vCPUs (AMD EPYC).", "r²SCAN relaxation (26 atoms, 24 k-points, 5 steps): 14 s on 16 vCPUs (Intel Xeon).", "r²SCAN single point with band energies, 2 runs (26 atoms, 24 k-points): 5 s (bands at 16 k-points) and 15 s (bands at 68 k-points) on 16 vCPUs.", "r²SCAN+SOC single point with band energies (26 atoms, 16 k-points, bands at 11 k-points): 18 s on 16 vCPUs (Intel Xeon).", "Together these used 20 vCPU-minutes."]}}